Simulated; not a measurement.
{"formula": "MgS", "space_group": "R3m", "property": "Bader charges", "method": {"name": "r²SCAN, with Bader's analysis of the density", "program": "our DFT code", "known_error": "In our tests on over 100 crystals, our DFT code's and VASP's mean charges of an element differed by 0.01 e in the median, and by about 0.3 e at most, in perchlorates, where our DFT code's match a calculation with all the electrons."}, "notes": ["A Bader charge is not an oxidation state: in a salt it's usually smaller, and in an alloy it also counts how the atoms share the space.", "Our own script averages the atoms' charges, and gives any maximum of the density on a bond between two like atoms of a non-metal or metalloid to those atoms.", "The remaining notes are on the crystal's structure and ground state.", "The gap in r²SCAN is typically 20 to 30% too narrow, by our tests."], "values": {"mean_charges_e": {"Mg": 1.68, "S": -1.68}, "mean_basin_volumes_Å3": {"Mg": 6.3, "S": 39.0}}, "structure": {"cell": {"a": 4.011, "c": 58.633}, "sites": [["Mg", "3a", 0, 0, 0], ["Mg", "3a", 0, 0, 0.111], ["Mg", "3a", 0, 0, 0.222], ["Mg", "3a", 0, 0, 0.389], ["Mg", "3a", 0, 0, 0.611], ["Mg", "3a", 0, 0, 0.8334], ["S", "3a", 0, 0, 0.0419], ["S", "3a", 0, 0, 0.1529], ["S", "3a", 0, 0, 0.2639], ["S", "3a", 0, 0, 0.4308], ["S", "3a", 0, 0, 0.6529], ["S", "3a", 0, 0, 0.8751]], "relaxed_in": "r²SCAN", "starting_structure": "a calculated one from the Alexandria database"}, "ground_state": {"method": "r²SCAN", "program": "our DFT code", "energy_above_hull_meV_per_atom": 29, "magnetic_order": "none"}, "notes_on_the_results": {"notes": ["The remaining notes are on the crystal's structure and ground state.", "The crystal lies 29 meV per atom above another structure of this formula, a measured one (COD 9008672) in space group Fm-3m."]}, "run_times": {"this_property": ["Our DFT code, r²SCAN single point with Bader charges (12 atoms, 196 k-points): 16 s on 4 vCPUs (AMD EPYC)."]}}